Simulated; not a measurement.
{"material": "amorphous Si₄O₅N₂", "defect": "Ge in place of Si", "method": "These results are calculated by density functional theory, in the hybrid HSE06 unless a key names another functional. The film is modelled by 6 periodic cells, with no surface, which were chosen from 32 for a low energy, a wide gap and few dangling bonds. First learned NEP potentials quenched them from the melt at about 4 K/ps and a chosen density, with springs against gas molecules, and the learned PET-MAD-S 1.6 annealed those. r²SCAN then aged each by keeping whichever of over 100 local disturbances lowered it, and r²SCAN+rVV10 relaxed it to zero stress. Plain r²SCAN then relaxed its atoms once more. Each site is a random Si atom of a cell. The film only relaxes about the defect, and isn't melted or annealed with it, so an impurity that was there during growth may be bonded otherwise. Our plane-wave PAW DFT code relaxed each charge at fixed volume and spin, first in r²SCAN (500 eV) from distorted starts and from the neighbouring charges' structures, and then in HSE06 (450 eV) from the best of those, at the k-point (¼, ¼, ¼), with Γ too for the band edges. Spin–orbit coupling and zero-point motion are left out. Charged cells have Kumagai and Oba's correction, and vertical levels that of Gake et al., both in our own code, with the film's dielectric constants from perturbation theory in r²SCAN, at Γ in one to three of its cells.", "known_error": "In our tests, mostly on vacancies, H and main-group guests in oxides and nitrides, a site's thermodynamic level in HSE06 moved by 0.05 eV in VASP at the same structures (root mean square), by 0.2 in a cell four times as large, and by 0.2 with 60% more starts, which moved a mean of six sites by 0.1. Most hardly moved, and a few by 1 eV or more. Those starts moved HSE06's vertical levels by 0.4 eV, and formation energies in both HSE06 and r²SCAN by 0.2, apart from two sites in Si₃N₄. Where we compared them, HSE06's gaps of such cells lay from about 1.5 eV under measured ones (SiO₂ and AlN) to about 1 over (Nb₂O₅), so whether a level near an edge is in a real film's gap isn't settled.", "check_against_measurements": "We found no measured level of an identified defect in an amorphous nitride. In HSE06, eleven vertical levels in amorphous oxides were 0.9 eV from measured absorption, photoemission and detrapping energies (root mean square), which misses our bar of 0.6, though an absorption also has the attraction that these leave out. The error in a change was 1.2 eV, against 2.1 for predicting none. HSE06's thermodynamic levels in two silicate glasses failed against redox potentials in melts: under 80% of pairs were in order, and changes were worse than predicting none. A melt compensates each charge and these cells don't, and the errors follow the defect's charge, by about 1 eV for each unit.", "warnings": ["Some of these results are doubtful; see the notes after them."], "definitions": "A level is the Fermi level at which two relaxed charges are equal in energy, whatever barrier lies between them. A vertical level keeps the atoms of its first charge, and has no attraction between electron and hole. Each method's edges are its own highest filled and lowest empty levels of the same cell with nothing added. They can be tail states, and they and the film's own traps can lie on the miscoordinated atoms that a fast quench leaves. U is the level at which a charge gains an electron less that at which it loses one. It is given only at sites where every carrier is on or beside the defect, and the spin on the Ge changes in both steps with no bond between anions made or broken, so its mean needn't be the difference of the mean levels. A carrier counts as spread if under about half of it lies in a sphere of 15 atoms' volume. So small a cell can't hold a shallow, hydrogen-like state. A state with no unpaired electron is spin-restricted. Each method has its own state of each charge, which is the lowest that it found, except that one with a spread carrier has to be 0.7 eV lower to count, and one with a carrier trapped elsewhere 0.5 eV. Charges that weren't tried can be lower, as the film itself can trap further carriers. A bond is any contact within 0.45 Å of the covalent radii's sum that no third atom bridges at over 80°. Formation energies have the Fermi level at the method's own valence edge, and exchange atoms with Ge and Si. They leave out what the glass itself gained, where undoing the defect shows a gain. If the Ge held all the change, its formal valence would be the charge plus 4. An atom's spin or share is that in its Voronoi cell.", "charges_tried": ["+1", "0", "−1", "−2"], "site": "4 of 6", "place_angstrom": [10.47, 7.53, 4.8], "bonds_of_the_Si_that_was_there_in_r2scan": "O at 1.61, O at 1.62, O at 1.66, N at 1.75 Å", "the_host_cells_atoms_by_number_of_bonds_in_r2scan": {"N": {"3": 20}, "O": {"2": 50}, "Si": {"4": 40}}, "structure_before_relaxing_made_from_the_r2scan_host": {"lattice_angstrom": [[11.634, 0.081, 0.13], [0.072, 10.887, 0.218], [0.131, 0.229, 11.407]], "positions_angstrom": {"N1": [5.5, 7.4, 11.11], "N2": [5.78, 10.94, 4.86], "N3": [0.69, 7.97, 0.64], "N4": [2.12, 9.98, 9.23], "N5": [9.8, 7.62, 12.07], "N6": [10.91, 5.09, 2.33], "N7": [3.94, 0.5, 9.6], "N8": [4.57, 8.75, 9.26], "N9": [9.28, 4.69, 0.34], "N10": [4.95, 4.87, 10.03], "N11": [6.13, 4.45, 7.3], "N12": [11.59, 7.49, 3.46], "N13": [0.51, 0.34, 4.69], "N14": [11.84, 6.14, 11.01], "N15": [1.89, 5.86, 1.93], "N16": [-0.2, 3.01, 0.3], "N17": [7.74, 4.02, 9.64], "N18": [2.92, 6.78, 10.64], "N19": [6.68, 0.52, 10.71], "N20": [10.61, 3.16, 5.19], "O21": [3.92, 6.02, 3.93], "O22": [7.98, 4.08, 4.97], "O23": [8.92, 4.46, 7.3], "O24": [6.73, 4.95, 0.52], "O25": [9.63, 2.28, 8.35], "O26": [8.79, 9.92, 0.2], "O27": [10.57, 6.12, 5.68], "O28": [1.85, 9.17, 4.85], "O29": [2.54, 2.8, 7.56], "O30": [9.46, 2.97, 2.76], "O31": [3.2, 11.35, 3.69], "O32": [6.92, 0.56, 2.13], "O33": [2.06, 4.56, 9.42], "O34": [8.93, 7.74, 4.4], "O35": [6.54, 7.03, 8.44], "O36": [5.43, 2.13, 3.46], "O37": [8.08, 1.61, 4.38], "O38": [3.67, 5.8, 7.96], "O39": [4.35, 5.2, 1.32], "O40": [0.36, 2.37, 2.86], "O41": [11.3, 8.68, 9.73], "O42": [5.16, 6.63, 6.15], "O43": [5.59, 2.44, 9.02], "O44": [0.9, 9.08, 7.18], "O45": [1.57, 0.88, 11.17], "O46": [10.46, 4.46, 9.43], "O47": [3.73, 4.32, 5.83], "O48": [0.88, 5.04, 4.41], "O49": [5.04, 1.81, 0.3], "O50": [1.63, 2.74, 5.1], "O51": [3.3, 9.46, 11.58], "O52": [7.85, 8.63, 2.26], "O53": [4.09, 7.69, 2.33], "O54": [0.49, 4.34, 7.08], "O55": [3.92, 1.74, 5.64], "O56": [10.64, 1.11, 10.55], "O57": [4.25, 10.2, 7.05], "O58": [8.82, 10.91, 9.17], "O59": [4.41, 8.71, 4.84], "O60": [7.68, 6.39, 6.2], "O61": [1.29, 9.88, 2.48], "O62": [11.31, 11.01, 8.44], "O63": [7.36, 8.97, 9.81], "O64": [6.49, 8.84, 6.5], "O65": [10.79, 8.93, 5.56], "O66": [0.68, 2.49, 9.22], "O67": [7.64, 2.49, 0.63], "O68": [10.43, 9.51, 2.14], "O69": [8.31, 6.04, 2.57], "O70": [6.32, 7.25, 3.83], "Si71": [7.95, 4.17, 11.35], "Si72": [6.58, 1.28, 0.72], "Si73": [6.5, 7.27, 6.83], "Si74": [11.42, 4.7, 5.72], "Si75": [4.72, 7.48, 3.86], "Si76": [5.26, 1.36, 10.18], "Si77": [3.51, 6.12, 2.35], "Si78": [9.15, 8.89, 1.35], "Si79": [1.83, 10.48, 3.87], "Si80": [2.94, 2.93, 6.01], "Si81": [4.4, 1.12, 4.25], "Si82": [6.09, 8.05, 9.62], "Si83": [3.78, 10.1, 8.61], "Si84": [0.57, 9.61, 8.66], "Si85": [5.26, 9.67, 5.84], "Si86": [7.92, 10.36, 10.37], "Si87": [3.96, 8.17, 10.79], "Si88": [9.54, 5.86, 1.53], "Si89": [7.63, 4.78, 6.4], "Si90": [11.87, 8.76, 2.27], "Si91": [5.44, 5.73, 11.47], "Si92": [0.53, 9.64, 5.71], "Si93": [7.81, 7.39, 3.3], "Si94": [6.11, 3.98, 9.0], "Si95": [10.92, 4.71, 10.96], "Si96": [0.54, 5.82, 3.02], "Si97": [-0.7, 3.27, 1.98], "Si98": [10.08, 0.9, 9.03], "Si99": [3.39, 5.48, 9.53], "Si100": [2.67, 10.72, 10.69], "Si101": [0.36, 1.9, 10.71], "Si102": [11.21, 7.77, 11.09], "Si103": [0.3, 2.05, 4.48], "Si104": [6.72, 1.08, 3.67], "Si105": [1.36, 3.61, 8.29], "Si106": [9.04, 2.97, 4.35], "Si107": [9.17, 3.78, 8.72], "Si108": [1.47, 6.44, 0.34], "Si109": [4.63, 5.24, 6.79], "Ge110": [10.47, 7.53, 4.8]}}, "gap_in_hse06_ev": 5.61, "gap_in_r2scan_ev": 4.63, "levels": [{"charges": "+1/0", "above_valence_edge_in_hse06_ev": 0.03, "below_conduction_edge_in_hse06_ev": 5.58, "above_valence_edge_in_r2scan_ev": -0.37, "notes_on_hse06": ["Here a carrier lies mainly on the film's atoms beyond the defect's first neighbours at charge +1, in a trap that the film has anyway or that the defect made."]}, {"charges": "0/−1", "above_valence_edge_in_hse06_ev": 4.08, "below_conduction_edge_in_hse06_ev": 1.53, "above_valence_edge_in_r2scan_ev": 3.25}, {"charges": "−1/−2", "above_valence_edge_in_hse06_ev": 3.57, "below_conduction_edge_in_hse06_ev": 2.04, "above_valence_edge_in_r2scan_ev": 2.88}, {"charges": "0/−2", "above_valence_edge_in_hse06_ev": 3.82, "below_conduction_edge_in_hse06_ev": 1.78, "above_valence_edge_in_r2scan_ev": 3.07}], "vertical_levels": [{"from_charge": "−1", "to_charge": "0", "above_valence_edge_in_hse06_ev": 0.89, "below_conduction_edge_in_hse06_ev": 4.72}, {"from_charge": "−1", "to_charge": "−2", "above_valence_edge_in_hse06_ev": 5.02, "below_conduction_edge_in_hse06_ev": 0.59}, {"from_charge": "−2", "to_charge": "−1", "above_valence_edge_in_hse06_ev": 2.21, "below_conduction_edge_in_hse06_ev": 3.4}], "u_by_charge_in_hse06_ev": {"−1": -0.51}, "states_in_hse06": [{"charge": "+1", "unpaired_electrons": 1, "carriers": "some trapped elsewhere in the film", "lowest_of_the_charges_tried_at_fermi_levels": "below 0.03 eV", "formation_energy_in_r2scan_ev": 3.72, "correction_included_in_hse06_ev": 0.4, "bonds_of_the_added_Ge": "O at 1.73, O at 1.74, O at 1.78, N at 1.84 Å", "atoms_with_most_spin": [{"atom": "N7", "spin": 0.51, "from_the_added_atom_angstrom": 8.3, "bonds": "Si at 1.74, Si at 1.79, Si at 1.80 Å"}, {"atom": "N8", "spin": 0.32, "from_the_added_atom_angstrom": 7.5, "bonds": "Si at 1.71, Si at 1.74, Si at 1.77 Å"}], "unpaired_electrons_tried_in_either_method": [1], "starts": {"HSE06": 3, "r²SCAN": 8}, "largest_force_ev_per_angstrom": 0.027, "relaxed_positions_of_atoms_that_moved_over_0.15_angstrom": {"O34": [8.8, 7.86, 4.45], "O65": [10.77, 9.06, 5.63]}}, {"charge": "0", "unpaired_electrons": 0, "lowest_of_the_charges_tried_at_fermi_levels": "above 0.03 eV and below 3.82 eV", "formation_energy_in_r2scan_ev": 3.35, "bonds_of_the_added_Ge": "O at 1.73, O at 1.74, O at 1.78, N at 1.83 Å", "unpaired_electrons_tried_in_either_method": [0], "starts": {"HSE06": 1, "r²SCAN": 8}, "largest_force_ev_per_angstrom": 0.016, "relaxed_positions_of_atoms_that_moved_over_0.15_angstrom": {"O34": [8.79, 7.87, 4.45], "O65": [10.75, 9.09, 5.6]}}, {"charge": "−1", "unpaired_electrons": 1, "carriers": "on or beside the defect", "formation_energy_in_r2scan_ev": 6.6, "correction_included_in_hse06_ev": 0.16, "bonds_of_the_added_Ge": "O at 1.76, O at 1.77, N at 1.88 Å", "atoms_with_most_spin": [{"atom": "Ge110", "spin": 0.54}, {"atom": "O65", "spin": 0.11, "from_the_added_atom_angstrom": 1.8, "bonds": "Si at 1.61, Ge at 1.77 Å"}, {"atom": "N12", "spin": 0.1, "from_the_added_atom_angstrom": 1.9, "bonds": "Si at 1.71, Si at 1.74, Ge at 1.88 Å"}], "unpaired_electrons_tried_in_either_method": [1], "starts": {"HSE06": 1, "r²SCAN": 12}, "largest_force_ev_per_angstrom": 0.028, "relaxed_positions_of_atoms_that_moved_over_0.15_angstrom": {"N2": [5.9, 10.95, 4.96], "N10": [4.89, 4.85, 10.2], "N11": [5.81, 4.33, 7.56], "N12": [11.55, 7.63, 3.36], "N13": [0.92, 0.49, 4.6], "N17": [7.67, 3.96, 9.78], "N19": [6.71, 0.47, 10.86], "N20": [10.79, 2.98, 5.13], "O22": [8.41, 4.19, 4.75], "O23": [8.59, 4.32, 7.38], "O26": [8.92, 9.83, -0.03], "O27": [10.3, 5.52, 5.95], "O29": [2.59, 2.64, 7.51], "O30": [9.69, 2.8, 2.7], "O31": [3.45, 11.22, 3.54], "O32": [7.09, 0.46, 2.24], "O34": [8.73, 8.26, 4.31], "O36": [5.59, 2.08, 3.44], "O38": [3.64, 6.02, 8.07], "O39": [4.35, 5.33, 1.44], "O40": [0.62, 2.51, 2.76], "O41": [11.34, 8.59, 9.61], "O43": [5.56, 2.38, 9.32], "O44": [0.86, 9.18, 7.05], "O47": [3.62, 4.47, 5.95], "O48": [0.77, 5.28, 4.53], "O49": [5.0, 1.59, 0.55], "O50": [1.67, 3.02, 5.08], "O52": [7.79, 8.64, 1.99], "O53": [4.01, 7.81, 2.46], "O54": [0.59, 4.25, 7.14], "O55": [3.89, 1.82, 5.45], "O57": [4.36, 10.28, 7.12], "O58": [8.72, 11.02, 9.1], "O60": [7.9, 6.49, 6.15], "O65": [10.78, 9.63, 5.29], "O67": [7.53, 2.52, 0.81], "O68": [10.42, 9.57, 2.0], "O69": [8.45, 6.21, 2.68], "Si72": [6.59, 1.21, 0.87], "Si73": [6.61, 7.16, 6.86], "Si74": [11.56, 4.47, 5.77], "Si76": [5.24, 1.25, 10.38], "Si79": [2.03, 10.45, 3.74], "Si85": [5.37, 9.67, 5.95], "Si89": [8.73, 5.13, 6.04], "Si92": [0.66, 9.85, 5.6], "Si93": [7.78, 7.58, 3.22], "Si94": [5.99, 3.93, 9.12], "Si97": [-0.56, 3.31, 1.92], "Si103": [0.55, 2.11, 4.34], "Si104": [6.87, 1.03, 3.75], "Si105": [1.48, 3.51, 8.3], "Si106": [9.26, 2.89, 4.27], "Si107": [9.03, 3.76, 8.78], "Si109": [4.62, 5.26, 6.97], "Ge110": [10.4, 7.97, 4.81]}}, {"charge": "−2", "unpaired_electrons": 0, "carriers": "on or beside the defect", "lowest_of_the_charges_tried_at_fermi_levels": "above 3.82 eV", "formation_energy_in_r2scan_ev": 9.48, "correction_included_in_hse06_ev": 1.06, "bonds_of_the_added_Ge": "O at 1.85, O at 1.86, N at 2.11 Å", "unpaired_electrons_tried_in_either_method": [0, 2], "starts": {"HSE06": 1, "r²SCAN": 18}, "largest_force_ev_per_angstrom": 0.022, "relaxed_positions_of_atoms_that_moved_over_0.15_angstrom": {"N2": [5.92, 10.94, 4.98], "N7": [3.94, 0.39, 9.72], "N10": [4.9, 4.85, 10.24], "N11": [5.74, 4.27, 7.61], "N12": [11.52, 7.67, 3.37], "N13": [1.02, 0.52, 4.56], "N17": [7.65, 3.94, 9.82], "N19": [6.71, 0.44, 10.9], "N20": [10.83, 2.94, 5.13], "O22": [8.45, 4.17, 4.77], "O23": [8.44, 4.29, 7.41], "O24": [6.73, 5.02, 0.66], "O26": [8.94, 9.78, -0.11], "O27": [10.31, 5.36, 6.15], "O29": [2.63, 2.59, 7.51], "O30": [9.72, 2.78, 2.71], "O31": [3.51, 11.18, 3.51], "O32": [7.12, 0.43, 2.26], "O33": [2.21, 4.39, 9.44], "O34": [8.68, 8.42, 4.29], "O36": [5.64, 2.06, 3.44], "O37": [8.25, 1.61, 4.43], "O38": [3.63, 6.02, 8.1], "O39": [4.35, 5.36, 1.47], "O40": [0.66, 2.56, 2.73], "O41": [11.36, 8.56, 9.58], "O42": [5.29, 6.53, 6.21], "O43": [5.55, 2.36, 9.39], "O44": [0.84, 9.24, 7.01], "O46": [10.3, 4.52, 9.44], "O47": [3.61, 4.48, 5.97], "O48": [0.71, 5.29, 4.55], "O49": [4.99, 1.55, 0.6], "O50": [1.68, 3.05, 5.08], "O52": [7.79, 8.65, 1.92], "O53": [3.98, 7.83, 2.46], "O54": [0.66, 4.21, 7.16], "O55": [3.9, 1.83, 5.41], "O57": [4.38, 10.28, 7.13], "O58": [8.66, 11.1, 9.1], "O59": [4.48, 8.73, 4.99], "O60": [7.9, 6.46, 6.14], "O63": [7.22, 9.09, 9.65], "O64": [6.56, 8.75, 6.6], "O65": [10.77, 9.78, 5.18], "O67": [7.5, 2.52, 0.85], "O68": [10.43, 9.6, 1.91], "O69": [8.47, 6.27, 2.7], "O70": [6.3, 7.36, 3.7], "Si71": [7.9, 4.16, 11.5], "Si72": [6.59, 1.19, 0.91], "Si73": [6.63, 7.14, 6.86], "Si74": [11.59, 4.43, 5.8], "Si76": [5.23, 1.22, 10.43], "Si77": [3.45, 6.24, 2.45], "Si78": [9.19, 8.88, 1.16], "Si79": [2.07, 10.44, 3.71], "Si81": [4.56, 1.07, 4.19], "Si85": [5.39, 9.66, 5.96], "Si89": [8.74, 5.09, 6.08], "Si92": [0.64, 9.88, 5.53], "Si93": [7.8, 7.67, 3.22], "Si94": [5.97, 3.91, 9.17], "Si96": [0.45, 6.01, 3.11], "Si97": [-0.54, 3.33, 1.92], "Si103": [0.59, 2.11, 4.31], "Si104": [6.9, 1.01, 3.77], "Si105": [1.53, 3.46, 8.31], "Si106": [9.3, 2.86, 4.28], "Si107": [9.0, 3.77, 8.79], "Si109": [4.61, 5.25, 7.0], "Ge110": [10.31, 7.99, 5.07]}}], "notes_on_the_results": {"warnings": ["HSE06 often shares a hole between two O in silica, as at five of our six sites of Al there, where spin resonance finds it on one."]}}